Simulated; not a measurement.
{"formula": "C4H17B11", "space_group": "P2_1/m", "property": "Bader charges", "method": {"name": "r²SCAN+rVV10, with Bader's analysis of the density", "program": "our DFT code", "known_error": "In our tests on over 100 crystals, our DFT code's and VASP's mean charges of an element differed by 0.01 e in the median, and by about 0.3 e at most, in perchlorates, where our DFT code's match a calculation with all the electrons."}, "notes": ["Sites are numbered by element in the order of the structure's list, and are given only where an element's atoms differ by 0.05 e or more.", "A Bader charge is not an oxidation state: in a salt it's usually smaller, and in an alloy it also counts how the atoms share the space.", "Our own script averages the atoms' charges, and gives any maximum of the density on a bond between two like atoms of a non-metal or metalloid to those atoms.", "The remaining notes are on the crystal's structure and ground state.", "In a crystal of molecules, the gap in r²SCAN+rVV10 was typically 35 to 45% narrower than by G₀W₀ in our tests."], "values": {"mean_charges_e": {"C": -0.5, "H": -0.36, "B": 0.74}, "charges_of_unlike_sites_e": {"C1": -0.01, "C2": -0.99, "H1": -0.59, "H2": -0.62, "H3": -0.61, "H4": 0.06, "H5": -0.6, "H6": 0.08, "H7": 0.07, "H8": -0.6, "H9": -0.6, "H10": -0.59, "B1": 0.57, "B2": 0.61, "B3": 1.0, "B4": 0.82, "B5": 0.64, "B6": 0.97, "B7": 0.56}, "mean_basin_volumes_Å3": {"C": 9.6, "H": 9.5, "B": 6.1}}, "structure": {"cell": {"a": 6.871, "b": 11.144, "c": 7.871, "beta": 115.11}, "sites": [["C", "4f", 0.1495, 0.1212, 0.2537], ["C", "4f", 0.2255, 0.1856, 0.4377], ["H", "2e", 0.013, 0.25, 0.8461], ["H", "2e", 0.513, 0.25, 0.1109], ["H", "2e", 0.608, 0.25, 0.5165], ["H", "4f", 0.0071, 0.6555, 0.8437], ["H", "4f", 0.0656, 0.6137, 0.4903], ["H", "4f", 0.2616, 0.1368, 0.1904], ["H", "4f", 0.137, 0.0253, 0.2719], ["H", "4f", 0.3016, 0.0298, 0.8947], ["H", "4f", 0.2805, 0.6181, 0.1188], ["H", "4f", 0.3782, 0.0049, 0.5698], ["B", "2e", 0.1527, 0.25, 0.7945], ["B", "2e", 0.4359, 0.25, 0.9437], ["B", "2e", 0.4918, 0.25, 0.5927], ["B", "4f", 0.1006, 0.1626, 0.5965], ["B", "4f", 0.312, 0.1195, 0.8176], ["B", "4f", 0.3546, 0.1027, 0.6168], ["B", "4f", 0.4449, 0.6722, 0.1834]], "relaxed_in": "r²SCAN+rVV10", "starting_structure": "a measured one from the Crystallography Open Database"}, "ground_state": {"method": "r²SCAN+rVV10", "program": "our DFT code", "energy_above_hull_meV_per_atom": 67, "magnetic_order": "none"}, "notes_on_the_results": {"notes": ["The basins leave out 3% of the cell, where the density is under 0.001 electrons per bohr³.", "The remaining notes are on the crystal's structure and ground state.", "Its volume ends 9% smaller than in the measured structure from which it began. The calculation leaves out thermal and zero-point expansion."]}, "run_times": {"this_property": ["Our DFT code, r²SCAN+rVV10 single point with Bader charges (64 atoms, 90 k-points): 49 s on 16 vCPUs (AMD EPYC)."]}}